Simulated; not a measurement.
{"formula": "SrGa12O19", "space_group": "P6_3mc", "property": "refractive index and optical absorption", "method": {"name": "r²SCAN by independent particles, moved to HSE06's gap, without excitons, local fields, phonons or spin–orbit coupling", "program": "dft", "known_error": "In our tests on 54 crystals with direct gaps over 1.2 eV, it missed the refractive index measured below the gap by 3% on average, while Abbe numbers were about a quarter too high, and absorption near the edge was often only half the measured."}, "notes": ["The onsets share the error of HSE06's gap. In our tests on 31 oxides and halides of Zn, Cd, Ga, In, Ge, Sn or Sb, HSE06's gap was nearly always narrower than the measured one, by 0.55 eV on average.", "The remaining notes are on the crystal's structure and ground state.", "The gap in r²SCAN is typically 20 to 30% too narrow, by our tests."], "structure": {"cell": {"a": 5.797, "c": 22.816}, "sites": [["Sr", "2b", "1/3", "2/3", -0.0005], ["Ga", "2a", 0, 0, 0.0074], ["Ga", "2a", 0, 0, 0.251], ["Ga", "2b", "1/3", "2/3", 0.2781], ["Ga", "2b", "1/3", "2/3", 0.4409], ["Ga", "2b", "1/3", "2/3", 0.5609], ["Ga", "2b", "1/3", "2/3", 0.7237], ["Ga", "6c", 0.1678, 0.8322, 0.8605], ["Ga", "6c", 0.1688, 0.8312, 0.1418], ["O", "2a", 0, 0, 0.1003], ["O", "2a", 0, 0, 0.3996], ["O", "2b", "1/3", "2/3", 0.1956], ["O", "2b", "1/3", "2/3", 0.8061], ["O", "6c", 0.1552, 0.8448, 0.698], ["O", "6c", 0.1557, 0.8443, 0.3029], ["O", "6c", 0.1821, 0.8179, 0.5014], ["O", "6c", 0.4955, 0.5045, 0.1009], ["O", "6c", 0.4956, 0.5044, 0.9011]], "relaxed_in": "r²SCAN", "starting_structure": "a calculated one from the Materials Project"}, "values": {"refractive_index_at_long_wavelengths": 1.89, "electronic_permittivity": 3.57, "refractive_index_at_589_nm": 1.92, "refractive_index_at_589_nm_by_polarisation": {"across c": 1.92, "along c": 1.91}, "birefringence_at_long_wavelengths": 0.013, "birefringence_at_589_nm": 0.011, "abbe_number": 44, "onset_of_direct_absorption_at_1_per_μm_eV": 4.52, "onset_above_band_gap_eV": 0.54, "onset_of_direct_absorption_at_10_per_μm_eV": 5.57, "direct_absorption_at_589_nm_per_μm": 0, "efficiency_of_an_ideal_solar_cell_0.5_μm_thick_by_direct_absorption_percent": 0.0}, "ground_state": {"method": "r²SCAN", "program": "dft", "energy_above_hull_meV_per_atom": 0, "magnetic_order": "none"}, "notes_on_the_results": {"notes": ["Every transition is moved up by 1.09 eV, which makes the least direct gap 3.98 eV, as in HSE06. That is also its band gap.", "The transition across r²SCAN's least direct gap, at Γ, is forbidden or nearly so: its Kane energy 2|p|²/m is under 0.01 eV. The first transition at that point whose mean Kane energy is 1 eV or more lies 0.54 eV higher.", "Direct absorption that is under 1 per μm, but can still matter in a thick piece, begins at the least direct gap of 3.98 eV.", "The polarisations' onsets lie close together: their spread, from where one reaches 1 per μm to where all do, is 0.01 eV.", "Up to 11 eV, the mean ε₂, smoothed by 0.1 eV, has a peak of 4.0 at 10.2 eV."]}, "run_times": {"this_property": ["HSE06 single point with band energies (64 atoms, 16 k-points, bands at 4 k-points): 70 s on 32 vCPUs (AMD EPYC).", "r²SCAN single point with independent-particle optics (64 atoms, 50 k-points, 448 bands, k·p interpolation between the k-points): 1.8 min on 16 vCPUs (AMD EPYC).", "r²SCAN single point with independent-particle optics (64 atoms, 50 k-points, 1 k-point for the optics, 101 empty bands): 66 s on 16 vCPUs (AMD EPYC).", "Together these used 84 vCPU-minutes."]}}